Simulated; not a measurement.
{"formula": "CsCoF4", "space_group": "I4/mcm", "property": "a calculation that gave no result", "of": {"calculation": "magnetocrystalline anisotropy", "settings": {"functional": "r2SCAN", "self-consistent": false}}, "method": {"name": "magnetocrystalline anisotropy, for the crystal as relaxed in r²SCAN+U (U = 2.3 eV on Co)", "program": "dft"}, "notes": ["The remaining notes are on the crystal's structure and ground state.", "A measured crystal that otherwise matches it is reported with a distortion to a lower symmetry, which the calculated one lacks.", "In our tests on five chlorides and bromides, the gap in r²SCAN with a U was up to 1.5 eV too narrow. We have tested no fluoride, whose gap may be several eV too narrow.", "r²SCAN+U can choose the wrong magnetic order, or give one to a crystal that really has none."], "caution": "The crystal's structure or ground state is in some doubt; see the notes after the results.", "structure": {"cell": {"a": 12.544, "c": 12.955}, "sites": [["Cs", "4a", 0, 0, 0.25], ["Cs", "16l", 0.1612, 0.6612, 0.1763], ["Co", "4d", 0, 0.5, 0], ["Co", "16k", 0.0769, 0.2082, 0], ["F", "8g", 0, 0.5, 0.1405], ["F", "8h", 0.2783, 0.7783, 0], ["F", "16k", 0.0011, 0.6558, 0], ["F", "16k", 0.0665, 0.856, 0], ["F", "32m", 0.0797, 0.2093, 0.1409]], "relaxed_in": "r²SCAN+U (U = 2.3 eV on Co)", "starting_structure": "a measured one from the Crystallography Open Database"}, "ground_state": {"method": "r²SCAN+U", "program": "dft", "energy_above_hull_meV_per_atom": 0, "magnetic_order": "antiferromagnetic"}, "notes_on_the_results": {"notes": ["The anisotropy is not settled, since the spins' response to spin–orbit coupling comes out unstable. An unstable response may be the method's fault, or the calculated collinear order may be no minimum.", "The remaining notes are on the crystal's structure and ground state.", "An atom of Co has a shortest bond of 1.82 Å, against 1.68 in the starting structure. So it may have ended in a higher spin state than the real crystal's, and then the structure, moments and gap aren't the real one's.", "The crystal's relaxation began in space group I-4c2 with 60 atoms in the primitive cell, and ended within 0.03 Å of the higher symmetry of space group I4/mcm."]}, "run_times": {"this_calculation": ["r²SCAN single point with force-theorem magnetic anisotropy, stopped by an error, 3 runs (60 atoms, 16 k-points, spin-polarised): 5.1 to 22 min each on 16 vCPUs, summing to 41 min."]}}